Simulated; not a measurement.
{"formula": "LiScC", "space_group": "F-43m", "property": "relaxed structure and formation energy", "method": {"name": "r²SCAN", "program": "dft", "known_error": "On alloys and other crystals with few anions or none in our tests, it missed measured formation enthalpies by 0.05 eV per atom and volumes by 1.5% on average. Its competing phases and elements may have used any of our builds. Put on one zero, their energies agreed within 0.13 meV per atom in nine of ten, but about one magnetic run in fifty ended in another state."}, "notes": ["A learned potential took the relaxation's first steps, and DFT finished it. No distortion of lower symmetry was looked for, except any that an order of spins or orbitals brings, so the crystal may be unstable against one.", "The hull is built from a list of measured and predicted phases of these elements, in the same method. Most of those were relaxed by a learned potential and then loosely by DFT, which in a few left the potential's cell as it was.", "In our tests the cohesive energies of 22 transition metals missed by 0.4 eV per atom on average, and a compound carries its elements' errors in proportion.", "Our list of phases has no other structure of this formula, so none was compared.", "In an intermetallic compound, boride, carbide or silicide of a transition metal, the gap in r²SCAN can be too wide as well as too narrow."], "structure": {"cell": {"a": 5.307}, "sites": [["Li", "4a", 0, 0, 0], ["Sc", "4b", 0.5, 0.5, 0.5], ["C", "4c", 0.25, 0.25, 0.25]], "relaxed_in": "r²SCAN", "before_relaxation": {"source": "a calculated one from the Alexandria database", "space_group": "F-43m", "cell": {"a": 5.319}, "sites": [["Li", "4a", 0, 0, 0], ["Sc", "4b", 0.5, 0.5, 0.5], ["C", "4c", 0.25, 0.25, 0.25]]}}, "values": {"formation_energy_eV_per_atom": -0.372, "energy_above_hull_meV_per_atom": 27, "cohesive_energy_eV_per_atom": 4.78, "band_gap_eV": 1.27, "gap_is_direct": true, "least_direct_gap_eV": 1.27, "density_g_per_cm3": 2.84, "volume_Å3_per_atom": 12.46, "magnetic_order": "none", "dimensions_of_bonding": 3, "is_polar": false, "nearest_neighbours_Å": {"Li–C": 2.3, "Sc–C": 2.3}, "neighbours": {"Li": "4 C at 2.30 Å and 6 Sc at 2.65 Å [LiC₄ tetrahedron]", "Sc": "4 C at 2.30 Å and 6 Li at 2.65 Å [ScC₄ tetrahedron]", "C": "4 Li at 2.30 Å and 4 Sc at 2.30 Å [CLi₄Sc₄ cube]"}, "shortest_distances_of_other_pairs_Å": {"Li–Li": 3.75, "Sc–Sc": 3.75}, "lowest_mixture_of_other_formulas": [{"formula": "Sc15C19", "space_group": "P4/mnc", "share_of_atoms": 0.366, "formation_energy_eV_per_atom": -0.563, "structure_is_from": "the Materials Project"}, {"formula": "Li", "share_of_atoms": 0.333}, {"formula": "Sc4C3", "space_group": "I-43d", "share_of_atoms": 0.301, "formation_energy_eV_per_atom": -0.641, "structure_is_from": "the Materials Project"}], "energy_above_that_mixture_meV_per_atom": 27}, "notes_on_the_results": {"notes": ["Through its 4 C, Li shares edges with 6 Sc, and corners with 12 Li (Li–C–Li 109°) and 4 Sc. Through its 4 C, Sc shares edges with 6 Li, and corners with 4 Li and 12 Sc (Sc–C–Sc 109°).", "The formation energy is relative to bcc Li, hcp Sc (ferromagnetic in r²SCAN, unlike the real metal; the moments lower that metal by about 40 meV per Sc atom) and graphite.", "No moments survive from a start with parallel spins.", "The band gap is direct, at X."]}, "run_times": {"relaxation_and_ground_state": ["The learned potential PET-MAD, first guess at the structure, which DFT may not use (3 atoms): 14 s on 4 vCPUs (AMD EPYC).", "r²SCAN single point, 2 runs (3 atoms): 6 s (1,024 k-points) and 7 s (6×6×6 k-mesh, spin-polarised) on 4 vCPUs (Intel Xeon).", "r²SCAN relaxation (3 atoms, 6×6×6 k-mesh, 4 steps): 8 s on 4 vCPUs (Intel Xeon).", "r²SCAN single point with band energies, 3 runs (3 atoms, 6×6×6 k-mesh): from 4 s (bands at 6 k-points) to 5 s (bands at 11 k-points) on 4 vCPUs (Intel Xeon), summing to 14 s.", "Together these used 3.3 vCPU-minutes."]}}